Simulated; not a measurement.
{"step": "Hf(MeCp)2(NH2)* + H* → Hf(MeCp)(NH2)* + MeCpH*", "abbreviations": {"MeCpH": "1-methylcyclopentadiene, C6H8", "MeCp": "methylcyclopentadienyl, C6H7"}, "face": "HfN(100)", "about": "Part of a network of reactions for the thermal atomic layer deposition of HfN on itself. The slab was cut from the crystal at rev-vdW-DF2's lattice (a = 4.529 Å), and is 6.9 Å thick, with its lowest 50% of atoms held and Hf and N outermost. In rev-vdW-DF2 it had the lowest surface energy of 6 endings with the film's own formula, of 6 low-index faces that aren't polar, each in its smallest cell. In rev-vdW-DF2's tests of this slab with Cl, CO and an adatom, a finer k-mesh than the energies' moved an energy of adsorption by up to 0.02 eV (1.1%), a wider cell (where the site was the same) by 0.01 eV (0.6%), and more held layers by 0.07 eV (3.0%), where the percentages are of those energies' mean size. Its low work function can bring the program's warning of density in the vacuum, but 7.5 Å more vacuum moved the energies of NH₃, NH₂ and Br by at most 0.001 eV (0.1% of their binding). Vibrations are taken on a rigid slab, so by the reduced mass the stretch of a bond to one of its N, other than H's, can be a quarter or more too low.", "method": "Plane-wave PAW DFT in our DFT code. rev-vdW-DF2 made the structures and vibrations, from starts that learned potentials proposed, and r²SCAN+rVV10, optB88-vdW and RPBE are single points on those structures. optB88-vdW is close kin to rev-vdW-DF2, so their agreement shows little, and RPBE has no dispersion, so it binds large fragments too weakly. A star marks what is adsorbed. Each fragment is alone in its cell on a clean face, where a film that grows is crowded and rough. Energies are electronic, with no zero-point energy unless they say so. The slab is Hf60N60, with its lowest 60 atoms held, in a cell of 1.54 nm² by 27.5 Å, with a dipole correction. Its k-mesh is 2×2 shifted for structures and 3×3 shifted for energies, which are extrapolated from a Gaussian smearing of 0.2 eV. Each energy had a search for lower electronic states. rev-vdW-DF2's also tested for a magnet, and the other methods have spin only where it found one. Wavenumbers are with the slab held still, so by the reduced mass the stretch of a bond to one of its atoms is too low, by up to about half where that atom is much the lighter. Reactants and products are each at their lowest found, and apart, from runs that aren't among those timed here. Atoms count as bonded within 1.22 times the sum of their covalent radii plus 0.1 Å, and hollows of different stacking aren't told apart.", "search": "The learned potential PET-MAD began 32 scans, and refined the lowest. Another learned potential climbed from 32 copies of the lowest tops. DFT tried 2 of the lowest paths, and a lower one may exist. Moves between sites and conformers are taken to be faster than the step. One calculator jumped between all these structures, which is the likely cause of any warning on its trajectory's energy.", "known_errors": ["Against 15 barriers of small molecules on Ru, Rh, Ir and NiAl, derived from measurements (three are those of functionals that match molecular beams, one of them RPBE), the mean absolute error was 0.41 eV (46% of the mean size) in rev-vdW-DF2, 0.50 (55%) in r²SCAN+rVV10, 0.35 (39%) in optB88-vdW and 0.16 (18%) in RPBE. On average rev-vdW-DF2 put the 7 from the gas 0.56 eV (77%) too low, the 5 splittings on the surface 0.29 eV (31%) too low and the 3 recombinations 0.28 eV (22%) too high. In rev-vdW-DF2, 29 differences between them of over 0.2 eV (0.87 on average) were 58% off, and 86% had the right sign. So rev-vdW-DF2 missed our pass mark (0.2 eV and 25%, with differences under 50% off and 85% right in sign). RPBE met it. Trends between faces are barely tested. No measured case had a halogen, a precursor or a large ligand, or was on Mo or a silicide.", "In all 26 whole reactions that were checked against tabulated enthalpies (of metal halides, carbonyls and RuO₄), all four methods put the way from the gaseous precursor to the film too far uphill, by a mean 1.6 to 1.9 eV a molecule (47% to 57% of the mean size). Their spread doesn't show this error, and how it's shared among the steps is unknown.", "A random 162 steps were searched again on PET-MAD alone, about three times as hard and from another seed. In rev-vdW-DF2 its top was over 0.1 eV lower (about 14% of a typical barrier) in 24, and that much higher in 11. Only 10 of the lower ones were converged saddles that lead to the products, and those were at most 0.5 eV lower.", "As a test of the program alone, VASP made r²SCAN+rVV10 single points on the same structures for 1099 steps of smaller fragments without spin. Its barriers differed from our DFT code's by a mean 0.004 eV (0.6% of their mean size), and by at most 0.03."], "outcome": "The top is a saddle that was converged on DFT's forces, with a negative curvature along its mode. DFT relaxations from its two sides gave the structures before and after it. Those could stop at 0.05 eV/Å, so either may be a shelf and no true minimum. It's the highest point of a path of several stages, not all of which DFT followed.", "top_above_the_reactants_eV": {"r²SCAN+rVV10": 1.46, "optB88-vdW": 1.28, "RPBE": 1.09}, "reaction_energy_eV": {"r²SCAN+rVV10": 0.08, "optB88-vdW": 0.07, "RPBE": -0.09, "signs": "differ, but only by RPBE's"}, "rates": {"about": "By transition-state theory, at kT/h over the highest in free energy of the top and the two sides, with no tunnelling, diffusion or count of equivalent paths. Where two fragments meet, a constant is per site, and is to be multiplied by both coverages. The adsorbate's atoms vibrate harmonically on a rigid slab, with imaginary modes and those under 50 cm⁻¹ raised to that, which understates the entropy of what is loosely bound.", "°C": [200, 300, 400], "forward": {"rev-vdW-DF2_zero_point_change_to_the_top_eV": -0.1, "rev-vdW-DF2_prefactor_over_the_top_at_300_°C_per_s": "9.4e+12", "log10_rate_constant_per_s": {"rev-vdW-DF2": [0.8, 3.0, 4.5], "r²SCAN+rVV10": [-1.6, 1.0, 2.8], "optB88-vdW": [0.3, 2.6, 4.2], "RPBE": [2.4, 4.2, 5.6], "range": [4.0, 3.2, 2.8], "range_without_RPBE": [2.4, 2.0, 1.7]}}, "backward": {"rev-vdW-DF2_zero_point_change_to_the_top_eV": -0.11, "rev-vdW-DF2_prefactor_over_the_top_at_300_°C_per_s": "3.5e+12", "log10_rate_constant_per_s": {"rev-vdW-DF2": [1.9, 3.8, 5.1], "r²SCAN+rVV10": [-1.1, 1.3, 3.0], "optB88-vdW": [0.8, 2.9, 4.4], "RPBE": [1.1, 3.1, 4.6], "range": [3.0, 2.5, 2.1], "range_without_RPBE": [3.0, 2.5, 2.1]}}}, "in_rev-vdW-DF2": {"apart": {"Hf(MeCp)2(NH2)*": "Hf to 4 Hf and 1 N; C to 1 Hf (×2); H to 1 Hf (×2); N to 1 Hf", "H*": "H to 1 Hf", "Hf(MeCp)(NH2)*": "Hf to 4 Hf and 1 N; C to 1 Hf; N to 1 Hf", "MeCpH*": "C to 1 Hf (×4); H to 1 Hf"}, "along_the_path": {"before": {"eV_against_the_top_on_the_structures_mesh": -0.98, "parting_Hf1–C24_Å": 2.5, "forming_C26–H31_Å": 3.13, "bonded": "Hf to 4 Hf and 1 N; C to 1 Hf (×3); H to 1 Hf (×3); N to 1 Hf"}, "top": {"eV_against_the_top_on_the_structures_mesh": 0.0, "parting_Hf1–C24_Å": 2.33, "forming_C26–H31_Å": 1.71, "bonded": "Hf to 4 Hf and 1 N; C to 1 Hf (×2); H to 1 Hf (×2); N to 1 Hf"}, "after": {"eV_against_the_top_on_the_structures_mesh": -0.84, "parting_Hf1–C24_Å": 2.38, "forming_C26–H31_Å": 1.12, "bonded": "Hf to 4 Hf and 1 N; C to 1 Hf (×2); H to 1 Hf; N to 1 Hf"}}, "at_the_top": {"bonds_to_the_slab_Å": {"Hf1–N(s)": [2.27], "Hf1–Hf(s)": [3.17, 3.23, 3.34, 3.38], "C9–Hf(s)": [2.82], "C24–Hf(s)": [2.4], "H25–Hf(s)": [2.14], "N28–Hf(s)": [2.21], "H31–Hf(s)": [2.08]}, "own_bonds_Å": {"Hf1–C6": 2.55, "C2–C6": 1.5, "Hf1–C7": 2.47, "C6–C7": 1.42, "Hf1–C9": 2.45, "C7–C9": 1.45, "Hf1–C11": 2.51, "C9–C11": 1.43, "Hf1–C13": 2.55, "C6–C13": 1.43, "C11–C13": 1.41, "C15–C19": 1.49, "C19–C20": 1.39, "Hf1–C22": 2.46, "C20–C22": 1.43, "Hf1–C24": 2.33, "C22–C24": 1.5, "C19–C26": 1.44, "C24–C26": 1.5, "Hf1–N28": 2.23}, "bader_charge_e": -0.8, "bader_charges_e": {"Hf1": 1.81, "C2": 0.04, "C6": -0.12, "C7": -0.23, "C9": -0.31, "C11": -0.14, "C15": 0.03, "C19": -0.03, "C20": -0.04, "C22": -0.25, "C24": -0.52, "C26": -0.03, "N28": -1.3}, "work_function_eV": {"clean": 2.87, "with_it": 2.88}, "d_band_centre_of_the_bonded_atoms_when_clean_eV": 1.44, "largest_move_of_a_slab_atom_Å": 0.15, "wavenumbers_cm-1": "932i 37 54 68 76 91 98 113 128 133 157 166 176 185 198 214 238 260 292 319 339 339 366 409 448 497 520 566 583 590 613 626 635 672 709 737 753 774 784 794 832 837 868 907 920 926 951 954 983 988 1010 1013 1025 1026 1042 1049 1090 1104 1137 1180 1185 1218 1237 1306 1324 1338 1352 1362 1364 1384 1425 1427 1440 1445 1465 1494 1506 2632 2907 2922 2947 2952 2967 3004 3012 3031 3047 3070 3104 3122 3140 3347 3419"}}, "notes": ["Whatever has over nine atoms other than H is in a wider cell than the rest. Each energy is taken against its own cell's clean slab."], "run_times": ["a search for a fragment's poses with the learned potential PET-MAD (150 atoms): 1,696 s on 16 vCPUs (AMD EPYC).", "a search for a step's saddles with the learned potential PET-MAD (151 atoms): 4,270 s on 16 vCPUs (Intel Xeon).", "rev-vdW-DF2 search for a saddle and its ends in our DFT code, with the learned potential PET-MAD choosing the steps (151 atoms): 5,984 s on 16 vCPUs (Intel Xeon).", "rev-vdW-DF2 relaxation of a slab in our DFT code (120 atoms): 125 s on 16 vCPUs (AMD EPYC).", "a run of our DFT code that needed more memory, 2 runs (120 to 151 atoms): 345 to 426 s each on 16 vCPUs (AMD EPYC, Intel Xeon).", "rev-vdW-DF2 single point on a slab in our DFT code, with a search for lower electronic states, 2 runs (120 to 151 atoms): 695 to 1,102 s each on 32 vCPUs (AMD EPYC, Intel Xeon).", "r²SCAN+rVV10 single point on a slab in our DFT code, with a search for lower electronic states, 2 runs (120 to 151 atoms): 994 to 1,092 s each on 16 vCPUs (Intel Xeon).", "optB88-vdW single point on a slab in our DFT code, with a search for lower electronic states, 2 runs (120 to 151 atoms): 306 to 323 s each on 16 vCPUs (AMD EPYC, Intel Xeon).", "RPBE single point on a slab in our DFT code, with a search for lower electronic states, 2 runs (120 to 151 atoms): 213 to 226 s each on 16 vCPUs (Intel Xeon).", "rev-vdW-DF2 single point on a slab in our DFT code, with a search for lower electronic states (120 atoms): 122 s on 16 vCPUs (AMD EPYC).", "searches for saddles and their ends with a learned potential, and not DFT (151 atoms): 14 s on one shared H100.", "rev-vdW-DF2 force constants of an adsorbate by finite differences in our DFT code, 6 runs (151 atoms): 1,285 to 5,130 s each on 16 vCPUs (AMD EPYC, Intel Xeon)."]}